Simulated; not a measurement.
{"material": "amorphous SiO₂/largely crystalline HfO₂ with an oxide layer of Y", "family": "dipole layers between amorphous silica and largely crystalline hafnia", "design": {"dopant": "Y", "codopant": null, "share": 50}, "added_cations_1e14_per_cm2": {"Y": 7.26}, "method": "Learned potentials made this structure. NEP89 quenched the two films, and PET-MAD relaxed them, and then, with every mass set to 25 u, melted the middle of the stack at 5000 K, held it at 3200 K for 4.5 ps, cooled it to 1400 K in 9 ps and then to 100 K, and relaxed it. r²SCAN at 500 eV (PAW, Γ point, dipole correction) then relaxed it for up to 12 steps, towards 0.12 eV/Å. Atoms tagged 0 stayed where the potentials put them, and those tagged 2 moved as one body. The undoped stacks' and crystalline oxides' values were calculated beforehand in the DFT code, with the same PAW files. A threshold shift is the vacuum step of a blank, which is the same stack with a layer of HfO₂, less this stack's.", "check_against_measurements": "This method missed its check: for six elements, differences between mean shifts were 0.32 V off, where 0.25 was allowed and predicting no change gives 0.44. That supports a large change's direction, and not its size. The other quantities are unchecked. Measured with Y alone, in other stacks: −0.14 V for 0.1 nm of its oxide, and −0.22 V for 0.7 nm (Zheng et al., IEEE Transactions on Electron Devices, 2022).", "limits": "There is no silicon channel, gate metal or fixed charge, and the layer was put at the interface by hand. The potentials have no explicit long-range electrostatics. PET-MAD's energies favour large dipoles more than r²SCAN's do, so it probably exaggerates differences between layers. The slab's free faces can set its gap. The melt's height is fixed by an assumed volume for each oxide, which the added thickness mostly repeats.", "note": "This is one small glass. Its step scatters from glass to glass by 0.6 to 1.2 V, depending on the layer, so only the mean of many is a prediction. A state's shares are as the DFT code divides it among the atoms, and another division would give other shares.", "zero_of_the_shifts": "The blank only adds HfO₂ to HfO₂, which should shift nothing, yet its vacuum step lies 0.26 ± 0.05 V from that of the stack with no layer, for an unknown cause. So the zero of these shifts is unsure by about that much, and those from the blank were mostly more negative than the measured ones.", "threshold_shift_of_all_cells_V": {"mean": -0.468, "standard_error": 0.07, "cells": 128, "mean_from_the_stack_with_no_layer": -0.203}, "r2SCAN": {"vacuum_step_hafnia_less_silica_eV": -2.241, "slab_gap_eV": 3.21, "highest_filled_state_shares": {"O": 0.95, "Si": 0.05, "Hf": 0.0, "Y": 0.01}, "lowest_empty_state_shares": {"O": 0.45, "Si": 0.0, "Hf": 0.25, "Y": 0.3}, "threshold_shift_V": 0.566, "largest_force_left_eV_per_angstrom": 0.095, "dopants": {"Y": {"effective_coordination_number": 5.01, "oxygen_bond_angstrom": 2.255, "share_of_its_oxygens_on_Si": 0.47, "share_of_its_oxygens_on_Hf": 0.59}}, "Si_O_Si_bridges": 42, "oxygens_on_one_Si": 12, "O_O_bonds": 0}, "structure_from_the_learned_potentials": {"cell_angstrom": [10.5, 10.5, 30.0], "elements": "O O O Si O O O Si Si Si O O O O Si O O O O O O O O O O Si Si O O O Si Si O Si O O Si O O O Si Si Si O Si O O Si O O O O O O O O Si O Si O O Si Si O Si O Si Si O Si O O O Hf O O Hf O O Hf O O O Hf O O Hf Hf Hf O O Hf Hf O O O Hf Hf O O O O O O O Hf O Hf Hf Hf O O O O O O O Hf O O Hf O O Hf O Hf O O O Hf Hf O Hf O O O O O O O O Hf Hf O O O Y Y O Y Y Y O Y O Y Y O O O O O O O", "tags": "10011101101011011000001010011010111000100000101001110010001011000011011122122111111212222111221121222212211112121222111122112111111121211222212111111111111111111111", "positions_angstrom": [[8.862, 0.647, 16.111], [8.244, 7.063, 5.491], [1.873, 1.411, 7.31], [6.196, 3.878, 11.997], [5.132, 4.206, 13.193], [2.314, 6.288, 10.47], [1.326, 9.439, 7.579], [8.288, 6.129, 11.446], [9.899, 2.614, 9.966], [7.905, 9.722, 8.786], [6.878, 4.224, 16.515], [9.821, 8.393, 6.769], [8.199, 7.743, 11.783], [3.149, 1.79, 14.545], [4.308, 3.884, 6.699], [1.741, 0.943, 12.348], [5.773, 3.535, 10.478], [9.495, 9.501, 9.116], [7.973, 9.884, 5.575], [5.726, 4.216, 5.976], [7.394, 2.097, 5.843], [3.8, 10.243, 7.804], [1.221, 3.409, 13.529], [7.485, 3.846, 7.892], [7.848, 6.051, 9.862], [7.238, 3.66, 6.279], [0.405, 1.994, 7.059], [0.706, 2.898, 10.762], [9.567, 5.508, 12.21], [1.698, 5.361, 8.046], [4.665, 9.323, 13.115], [2.68, 9.256, 8.427], [3.343, 3.813, 10.904], [2.33, 10.114, 11.569], [8.856, 1.599, 10.77], [7.784, 0.582, 7.905], [1.443, 4.853, 6.515], [3.001, 4.612, 6.005], [7.094, 2.607, 12.52], [8.394, 4.509, 5.501], [8.338, 4.94, 8.75], [3.43, 1.327, 7.699], [1.965, 6.646, 8.985], [0.536, 7.417, 9.042], [7.219, 9.02, 11.617], [4.382, 4.26, 8.303], [9.145, 4.038, 9.803], [0.031, 8.687, 8.172], [7.431, 8.528, 7.747], [2.306, 9.85, 9.963], [3.915, 10.166, 11.994], [9.206, 1.464, 13.445], [0.649, 3.451, 6.422], [0.347, 5.81, 5.712], [6.995, 9.514, 10.096], [4.195, 2.248, 6.612], [9.213, 5.822, 6.027], [9.158, 5.789, 7.654], [8.172, 1.407, 12.213], [9.852, 1.128, 6.179], [5.866, 8.437, 12.376], [1.765, 1.879, 13.692], [8.248, 0.815, 6.351], [3.086, 7.684, 8.366], [8.273, 8.459, 6.332], [10.147, 2.132, 8.454], [1.968, 8.017, 13.649], [4.273, 3.39, 9.713], [3.798, 1.894, 9.172], [9.664, 1.551, 14.978], [1.623, 8.832, 12.276], [6.962, 5.379, 12.181], [9.208, 0.988, 22.234], [5.285, 9.825, 22.934], [7.391, 7.932, 18.574], [4.011, 2.682, 24.132], [5.484, 6.145, 22.622], [1.162, 9.645, 20.614], [1.767, 6.545, 20.663], [3.08, 5.028, 20.289], [5.815, 2.096, 20.057], [0.331, 2.44, 20.586], [7.137, 0.184, 18.149], [2.904, 7.708, 23.878], [9.745, 5.653, 20.831], [1.116, 4.358, 22.439], [5.378, 2.612, 22.592], [7.838, 0.945, 23.77], [0.447, 6.354, 22.422], [5.882, 1.727, 16.555], [0.548, 4.534, 18.793], [1.683, 8.214, 19.323], [2.664, 4.361, 23.741], [3.465, 9.663, 24.327], [8.893, 3.616, 21.921], [7.085, 7.021, 21.385], [0.046, 2.556, 22.699], [4.673, 2.098, 18.407], [6.083, 8.094, 23.423], [6.933, 5.933, 24.119], [3.87, 4.265, 22.096], [6.398, 4.331, 22.215], [1.252, 1.881, 17.592], [8.798, 9.466, 23.732], [1.21, 8.303, 22.969], [0.001, 6.063, 17.519], [9.166, 6.258, 16.044], [7.083, 0.451, 20.14], [9.512, 3.816, 19.955], [8.059, 7.567, 23.293], [6.586, 7.423, 15.501], [9.207, 2.615, 24.251], [3.652, 8.148, 19.084], [1.533, 2.691, 24.304], [1.634, 6.116, 24.183], [1.188, 0.699, 22.763], [4.027, 8.812, 16.511], [8.643, 7.107, 20.044], [1.012, 9.853, 18.063], [4.852, 5.961, 20.511], [10.295, 9.795, 22.17], [3.938, 7.735, 22.22], [3.624, 0.532, 18.303], [7.769, 2.404, 16.942], [6.222, 0.002, 24.509], [7.236, 6.148, 16.984], [9.505, 7.89, 21.796], [10.133, 7.738, 18.809], [8.879, 9.954, 20.181], [5.46, 7.676, 19.696], [1.965, 3.677, 17.547], [3.112, 5.361, 18.348], [7.97, 4.259, 23.617], [3.807, 3.228, 16.973], [6.501, 0.884, 22.205], [8.569, 5.533, 18.582], [8.401, 2.573, 18.789], [6.732, 2.698, 24.1], [9.363, 5.991, 23.629], [3.888, 0.886, 22.256], [4.089, 5.973, 24.141], [3.658, 6.849, 16.977], [2.763, 1.081, 23.902], [3.063, 3.026, 19.503], [7.582, 10.397, 12.383], [1.417, 6.497, 13.637], [2.279, 10.425, 16.337], [10.359, 5.067, 14.341], [1.651, 7.255, 17.416], [5.954, 9.577, 16.255], [1.749, 1.061, 19.576], [4.762, 3.197, 15.119], [0.746, 1.188, 14.877], [9.277, 9.726, 18.072], [5.453, 6.593, 17.909], [5.407, 6.431, 13.833], [1.554, 4.654, 11.55], [3.728, 7.996, 13.565], [5.29, 10.132, 14.329], [1.028, 4.847, 16.219], [9.218, 3.034, 15.529], [1.644, 8.91, 14.934], [5.877, 9.465, 20.694], [4.227, 5.657, 15.454]]}, "structure_after_r2SCAN": {"cell_angstrom": [10.5, 10.5, 30.0], "elements": "O O O Si O O O Si Si Si O O O O Si O O O O O O O O O O Si Si O O O Si Si O Si O O Si O O O Si Si Si O Si O O Si O O O O O O O O Si O Si O O Si Si O Si O Si Si O Si O O O Hf O O Hf O O Hf O O O Hf O O Hf Hf Hf O O Hf Hf O O O Hf Hf O O O O O O O Hf O Hf Hf Hf O O O O O O O Hf O O Hf O O Hf O Hf O O O Hf Hf O Hf O O O O O O O O Hf Hf O O O Y Y O Y Y Y O Y O Y Y O O O O O O O", "tags": "10011101101011011000001010011010111000100000101001110010001011000011011122122111111212222111221121222212211112121222111122112111111121211222212111111111111111111111", "positions_angstrom": [[8.946, 0.382, 15.954], [8.244, 7.063, 5.491], [1.873, 1.411, 7.31], [6.283, 3.723, 11.914], [5.194, 4.032, 13.08], [2.34, 6.283, 10.463], [1.326, 9.439, 7.579], [8.34, 6.047, 11.414], [9.889, 2.59, 9.96], [7.905, 9.722, 8.786], [6.925, 3.911, 16.277], [9.821, 8.393, 6.769], [8.259, 7.652, 11.794], [3.229, 1.593, 14.4], [4.308, 3.884, 6.699], [1.743, 0.818, 12.244], [5.851, 3.401, 10.398], [9.495, 9.501, 9.116], [7.973, 9.884, 5.575], [5.726, 4.216, 5.976], [7.394, 2.097, 5.843], [3.8, 10.243, 7.804], [1.279, 3.235, 13.46], [7.485, 3.846, 7.892], [7.861, 6.06, 9.843], [7.238, 3.66, 6.279], [0.405, 1.994, 7.059], [0.69, 2.895, 10.759], [9.621, 5.417, 12.154], [1.698, 5.361, 8.046], [4.673, 9.128, 13.02], [2.68, 9.256, 8.427], [3.44, 3.823, 10.898], [2.333, 9.982, 11.525], [8.884, 1.504, 10.716], [7.784, 0.582, 7.905], [1.443, 4.853, 6.515], [3.001, 4.612, 6.005], [7.145, 2.45, 12.488], [8.394, 4.509, 5.501], [8.338, 4.94, 8.75], [3.43, 1.327, 7.699], [1.965, 6.646, 8.985], [0.536, 7.417, 9.042], [7.262, 8.907, 11.591], [4.382, 4.26, 8.303], [9.082, 3.995, 9.826], [0.031, 8.687, 8.172], [7.431, 8.528, 7.747], [2.283, 9.824, 9.931], [3.917, 10.014, 11.943], [9.316, 1.335, 13.34], [0.649, 3.451, 6.422], [0.347, 5.81, 5.712], [7.01, 9.465, 10.098], [4.195, 2.248, 6.612], [9.213, 5.822, 6.027], [9.158, 5.789, 7.654], [8.233, 1.265, 12.158], [9.852, 1.128, 6.179], [5.894, 8.291, 12.281], [1.83, 1.718, 13.596], [8.248, 0.815, 6.351], [3.086, 7.684, 8.366], [8.273, 8.459, 6.332], [10.147, 2.132, 8.454], [2.0, 7.786, 13.504], [4.325, 3.362, 9.686], [3.798, 1.894, 9.172], [9.77, 1.323, 14.872], [1.628, 8.681, 12.193], [7.04, 5.223, 12.116], [9.213, 0.574, 22.011], [5.29, 9.41, 22.712], [7.427, 7.523, 18.344], [4.016, 2.268, 23.909], [5.489, 5.731, 22.399], [1.183, 9.272, 20.42], [1.766, 6.158, 20.466], [3.082, 4.639, 20.082], [5.839, 1.701, 19.88], [0.357, 2.033, 20.367], [7.18, -0.251, 17.965], [2.909, 7.293, 23.655], [9.751, 5.248, 20.616], [1.121, 3.944, 22.216], [5.383, 2.197, 22.369], [7.843, 0.531, 23.547], [0.452, 5.94, 22.199], [5.954, 1.41, 16.414], [0.603, 4.142, 18.605], [1.714, 7.833, 19.151], [2.669, 3.946, 23.518], [3.47, 9.248, 24.104], [8.905, 3.202, 21.696], [7.088, 6.61, 21.162], [0.051, 2.142, 22.476], [4.722, 1.768, 18.218], [6.088, 7.679, 23.2], [6.938, 5.518, 23.896], [3.875, 3.851, 21.873], [6.403, 3.916, 21.992], [1.333, 1.514, 17.401], [8.803, 9.052, 23.509], [1.215, 7.888, 22.746], [0.037, 5.698, 17.359], [9.217, 5.961, 15.884], [7.113, 0.048, 19.935], [9.551, 3.418, 19.747], [8.064, 7.152, 23.07], [6.644, 7.137, 15.335], [9.212, 2.2, 24.028], [3.682, 7.776, 18.911], [1.538, 2.276, 24.081], [1.639, 5.702, 23.96], [1.193, 0.285, 22.54], [4.066, 8.444, 16.351], [8.651, 6.707, 19.833], [1.064, 9.493, 17.895], [4.861, 5.55, 20.298], [10.3, 9.381, 21.947], [3.943, 7.321, 21.997], [3.704, 0.186, 18.088], [7.82, 2.106, 16.755], [6.227, -0.412, 24.286], [7.276, 5.834, 16.787], [9.511, 7.476, 21.58], [10.166, 7.366, 18.646], [8.903, 9.532, 19.979], [5.478, 7.263, 19.487], [2.022, 3.322, 17.333], [3.136, 5.009, 18.164], [7.975, 3.844, 23.394], [3.896, 2.939, 16.81], [6.506, 0.469, 21.982], [8.602, 5.142, 18.373], [8.387, 2.2, 18.617], [6.737, 2.283, 23.877], [9.368, 5.577, 23.406], [3.893, 0.471, 22.033], [4.094, 5.559, 23.918], [3.668, 6.502, 16.795], [2.768, 0.667, 23.68], [3.093, 2.658, 19.3], [7.639, 10.265, 12.386], [1.488, 6.256, 13.477], [2.348, 10.12, 16.179], [10.388, 4.839, 14.21], [1.673, 6.906, 17.258], [5.986, 9.246, 16.143], [1.816, 0.68, 19.384], [4.882, 2.942, 14.961], [0.843, 0.955, 14.759], [9.335, 9.343, 17.868], [5.471, 6.199, 17.709], [5.422, 6.222, 13.665], [1.63, 4.618, 11.525], [3.741, 7.784, 13.412], [5.266, 9.902, 14.27], [1.102, 4.552, 16.056], [9.338, 2.791, 15.46], [1.651, 8.618, 14.82], [5.91, 9.054, 20.481], [4.265, 5.367, 15.262]]}, "run_times": ["melt and quench of 2 cells with the learned potential PET-MAD, 64 runs (164 atoms): 2,638 to 8,267 s each on 4 vCPUs (AMD EPYC, Intel Xeon).", "r²SCAN relaxation, 128 runs (164 atoms): 107 to 719 s each on 16 vCPUs (AMD EPYC, Intel Xeon).", "HSE06 single point, 4 runs (164 atoms): 399 to 619 s each on 16 vCPUs (AMD EPYC, Intel Xeon)."]}